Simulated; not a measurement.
{"material": "amorphous W₅₈Co₂₇Ta₁₅", "nominal_atomic_percent": {"Co": 27.0, "Ta": 15.0, "W": 58.0}, "how_its_cells_were_made": "The learned potential PET-OMat-S 1.0 cooled 6 melts of about 100 atoms (starting temperature 2700 to 3000 K) at 21 to 71 K/ps, with its pressure corrected to DFT's, to 45% of their starting temperature, and then to 300 K in a few ps. VASP, in r²SCAN at one k-point, with collinear spin from a ferromagnetic start, then relaxed each glass's atoms and volume at 0 K. So fast a quench leaves more disorder than a real glass has, and the composition may really crystallise or unmix.", "cell": "Number 4 of 6. One cell's values scatter about the glass's.", "atoms_in_the_cell": {"Co": 27, "Ta": 15, "W": 58}, "structure": {"method": "A learned potential's quench, relaxed in r²SCAN by VASP.", "cubic_cell_side_angstrom": 11.463, "positions_angstrom": {"Co": [[3.99, 9.33, 1.48], [4.2, 4.71, 4.39], [0.35, 9.83, 2.56], [3.32, 7.07, 5.7], [9.94, 8.62, 4.12], [1.74, 8.11, 1.61], [7.27, 6.96, 10.31], [6.87, 11.44, 9.23], [3.4, 11.22, 5.05], [7.24, 9.45, 10.81], [0.42, 10.14, 5.07], [11.17, 6.69, 8.86], [1.89, 5.17, 4.41], [4.82, 6.57, 9.66], [9.8, 2.07, 3.41], [3.78, 8.77, 8.49], [0.18, 9.47, 0.17], [1.07, 5.82, 2.28], [1.87, 1.96, 1.76], [6.31, 0.64, 0.06], [5.71, 6.49, 4.91], [10.25, 5.39, 7.18], [11.11, 11.08, 10.01], [9.4, 9.95, 1.53], [11.37, 10.59, 7.5], [10.12, 5.36, 1.78], [4.91, 4.23, 8.31]], "Ta": [[7.08, 2.28, 7.51], [11.08, 0.78, 1.25], [3.18, 4.57, 6.69], [9.61, 8.1, 10.82], [9.22, 0.66, 8.24], [7.84, 5.34, 0.63], [2.1, 9.14, 6.65], [8.78, 11.37, 11.12], [4.2, 0.62, 2.28], [7.76, 0.96, 2.33], [7.2, 4.9, 8.79], [3.36, 3.87, 2.01], [2.55, 6.6, 8.8], [0.28, 3.45, 3.2], [7.78, 2.62, 10.35]], "W": [[7.78, 8.01, 1.45], [6.25, 4.17, 5.81], [1.35, 0.45, 3.51], [4.66, 10.52, 10.6], [3.15, 6.16, 0.48], [5.4, 7.57, 0.48], [3.02, 4.2, 10.18], [0.66, 4.28, 8.94], [5.29, 1.99, 9.4], [3.46, 6.76, 3.1], [9.35, 3.49, 5.48], [9.34, 3.04, 1.15], [0.31, 1.54, 8.28], [4.73, 2.03, 6.18], [6.21, 2.83, 1.19], [5.79, 5.52, 2.41], [5.54, 2.67, 3.68], [10.69, 7.68, 1.98], [0.6, 3.58, 6.19], [0.59, 8.83, 9.09], [6.25, 10.2, 1.52], [10.61, 8.11, 6.5], [10.03, 11.23, 3.56], [4.98, 9.07, 5.92], [6.92, 10.91, 6.78], [8.01, 3.97, 3.29], [7.69, 9.88, 3.82], [2.63, 2.48, 4.64], [0.56, 4.03, 0.44], [10.42, 2.22, 10.42], [0.59, 6.71, 11.19], [9.83, 5.05, 10.31], [4.46, 11.19, 7.74], [9.61, 3.28, 8.07], [6.17, 8.94, 8.72], [1.92, 0.58, 6.52], [2.87, 9.49, 3.6], [7.79, 1.4, 5.05], [1.0, 6.3, 6.62], [8.19, 5.83, 5.95], [5.62, 8.34, 3.4], [8.72, 7.1, 8.3], [7.55, 8.34, 6.09], [10.7, 5.77, 4.51], [5.42, 4.68, 11.07], [3.87, 1.88, 11.42], [8.96, 9.6, 8.55], [1.0, 7.73, 4.18], [2.84, 2.29, 8.35], [5.62, 11.38, 4.4], [2.72, 8.59, 10.79], [5.49, 6.68, 7.31], [1.42, 1.73, 10.74], [9.41, 10.46, 5.96], [2.17, 10.83, 0.84], [10.89, 1.25, 5.74], [8.12, 6.75, 3.58], [2.22, 11.01, 9.16]]}}, "density": {"method": "The volume that VASP's r²SCAN gave after the learned potential's quench.", "known_error": "Against 31 measured amorphous metals it was 3% high on average, and its root-mean-square error in a change was 9%.", "g_per_cm3": 16.5}}